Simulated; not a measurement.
{"formula": "RbV(HPO3)2", "space_group": "Cmc2_1", "property": "orbital make-up of the electronic states", "method": {"name": "r²SCAN+U (U = 1 eV on V), with Löwdin's projections of the states", "program": "our DFT code", "known_error": "In our tests on eleven compounds of Cr to Ni, VASP's U, which acts on other orbitals than our DFT code's, gave the d states 1 to 9 points more of the valence edge, in one made the lowest empty state another band's, and moved the d states' centre up by up to 0.4 eV and the anion's p down by up to 0.6 in the five where those were compared, while another choice of orbitals often changes a share by 10 to 60% of itself."}, "notes": ["Our DFT code projects the states on free atoms' orbitals, made orthogonal by Löwdin's method, and our own script averages over energy, so counts and shares are approximate.", "A shell's centre is the mean energy of the middle 80% of its filled states, over all its element's atoms, and its marks are the means around their 10% and 90% points. Its count includes its share of the bonds, so a formally empty shell has one too.", "Energies are from the valence-band top, and states are counted down to −12 eV, or −17 for Rb 4p. A shell may have gaps between its marks, so its centre is a mean and needn't be a level. Weight in a distant band can pull a mark far out, and the centre too.", "The U lowers the filled states of the shell that it acts on and raises the empty ones, so these figures depend on its size.", "The shares of the highest filled and the lowest empty state are means over any states that are degenerate with them. Those within 0.3 eV can differ, since a flatter band nearby can outweigh that state.", "The rest of the states lies in shells that aren't named, such as most elements' outer s, or in no orbital, as between the atoms. Most metals' empty p shells aren't projected on, so their neighbours' counts and shares take in part of that weight.", "These states are calculated without spin–orbit coupling, which would split Rb 4p.", "The remaining notes are on the crystal's structure and ground state.", "In our tests on oxides, the gap in r²SCAN with a U missed measured ones by 0.5 eV on average, and was about as often too wide as too narrow.", "r²SCAN+U can choose the wrong magnetic order, or give one to a crystal that really has none.", "With a U, an order of the d orbitals can distort a crystal far more than it really does."], "caution": "Some of these results are doubtful; see the notes after them.", "values": {"filled_shells": {"Rb 4p": {"electrons_per_atom": 6.0, "centre_eV": -10.14, "lower_mark_eV": -10.3, "upper_mark_eV": -9.7}, "V 3d": {"electrons_per_atom": 3.0, "centre_eV": -2.49, "lower_mark_eV": -7.1, "upper_mark_eV": -0.3}, "H 1s": {"electrons_per_atom": 1.1, "centre_eV": -5.57, "lower_mark_eV": -10.1, "upper_mark_eV": -2.7}, "P 3p": {"electrons_per_atom": 1.5, "centre_eV": -6.95, "lower_mark_eV": -8.8, "upper_mark_eV": -4.6}, "O 2p": {"electrons_per_atom": 5.1, "centre_eV": -4.43, "lower_mark_eV": -7.8, "upper_mark_eV": -2.4}}, "shares_within_0.3_eV_of_the_valence_band_top_percent": {"V 3d": 70, "O 2p": 27, "P 3p": 1, "the rest": 2}, "shares_within_0.3_eV_of_the_conduction_band_bottom_percent": {"V 3d": 86, "O 2p": 11, "P 3p": 2, "the rest": 2}, "shares_of_the_highest_filled_state_percent": {"V 3d": 66, "O 2p": 32, "the rest": 1}, "shares_of_the_lowest_empty_state_percent": {"V 3d": 90, "O 2p": 6, "P 3p": 2, "the rest": 2}, "other_spins_edge_below_the_valence_band_top_eV": 1.63, "other_spins_edge_above_the_conduction_band_bottom_eV": 1.28, "top_and_bottom_have_opposite_spins": false}, "structure": {"cell": {"a": 5.333, "b": 9.34, "c": 12.702}, "sites": [["Rb", "4a", 0, 0.1642, 0], ["V", "4a", 0, 0.1682, 0.2944], ["H", "4a", 0, 0.1671, 0.5598], ["H", "4a", 0, 0.498, 0.7391], ["P", "4a", 0, 0.1661, 0.6702], ["P", "4a", 0, 0.4977, 0.8486], ["O", "4a", 0, 0.0095, 0.7011], ["O", "4a", 0, 0.3476, 0.3879], ["O", "8b", 0.2354, 0.4177, 0.8868], ["O", "8b", 0.2377, 0.2461, 0.7015]], "relaxed_in": "r²SCAN+U (U = 1 eV on V)", "starting_structure": "a calculated one from the Materials Cloud three-dimensional crystals database, as copied in the data set Massive Atomic Diversity"}, "ground_state": {"method": "r²SCAN+U", "program": "our DFT code", "energy_above_hull_meV_per_atom": 0, "magnetic_order": "ferromagnetic", "kind_of_order_is_decided_in_this_method": false}, "notes_on_the_results": {"notes": ["What a shell has below the lowest energy that is counted, as in the 2s bands of N, O and F, is left out, so its count can be short. That limit may run through a band here, so the marks and centres of H 1s may depend on it.", "The highest energy at which Rb 4p holds most of the states is −10.09 eV, with no empty range between that and the next filled states.", "The remaining notes are on the crystal's structure and ground state.", "The crystal's relaxation began in space group P6_3mc with 24 atoms in the primitive cell, and didn't keep that symmetry.", "The magnetic order is undecided, since the lowest states are too close to rank with confidence.", "The gap depends on the order: in r²SCAN+U and on the same k-points, another state, with opposed spins and no net moment, has a gap that is 0.32 eV wider.", "The electrons with a U may settle in several states, and this is the lowest that a search found in this cell."]}, "run_times": {"this_property": ["Our DFT code, r²SCAN+U single point with density of states (24 atoms, 108 k-points, 720-point k-mesh for the density of states, spin-polarised): 2.1 min on 16 vCPUs (AMD EPYC)."]}}